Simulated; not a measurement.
{"formula": "Ti2AlO", "space_group": "P6_3/mmc", "property": "electric field gradients and quadrupole couplings", "method": {"name": "r²SCAN", "program": "dft", "known_error": "In our tests on 74 crystals, 83 quadrupole couplings of various elements lay typically 10% from the measured ones, and within 25% four times in five, though small ones can be far off."}, "notes": ["The gradients are for atoms at rest. Vzz is the tensor's principal value of largest size. A coupling is the size of eQVzz/h, for the isotope's tabulated quadrupole moment Q (Stone, IAEA, INDC(NDS)-0833, 2021)."], "caution": "Some of these results are doubtful; see the notes after them.", "structure": {"cell": {"a": 2.892, "c": 14.132}, "sites": [["Ti", "4f", "1/3", "2/3", 0.5937], ["Al", "2c", "1/3", "2/3", 0.25], ["O", "2a", 0, 0, 0]], "relaxed_in": "r²SCAN", "starting_structure": "a calculated one, made by putting other elements into a structure from the Materials Project or the Crystallography Open Database and relaxing it with the learned potential PET-OMat"}, "values": {"sites": {"Ti": {"Vzz_1e21_V_per_m2": 1.15, "asymmetry": 0.0, "isotope": "49Ti", "quadrupole_coupling_size_MHz": 6.85, "highest_NQR_line_MHz": 1.47}, "Al": {"Vzz_1e21_V_per_m2": -3.66, "asymmetry": 0.0, "Vzz_axis": "along c", "isotope": "27Al", "quadrupole_coupling_size_MHz": 13.0, "highest_NQR_line_MHz": 3.9}, "O": {"Vzz_1e21_V_per_m2": -0.42, "asymmetry": 0.0, "isotope": "17O", "quadrupole_coupling_size_MHz": 0.257, "highest_NQR_line_MHz": 0.077}}}, "ground_state": {"method": "r²SCAN", "program": "dft", "energy_above_hull_meV_per_atom": 64, "magnetic_order": "none"}, "notes_on_the_results": {"notes": ["By Löwdin's projections, Al's p orbital along the axis of Vzz holds 1.03 electrons, and the two across it 0.70 each on average. These counts move charge from anions to cations, so they compare only between sites with like neighbours, and to about 0.03 electron. In our tests such counts followed large changes of a gradient, but not always those of about 10%.", "At Ti and O, a coarser mesh of k-points may change the gradient by up to a quarter, or by 0.04 × 10²¹ V/m² where it is small."]}, "run_times": {"this_property": ["r²SCAN single point with electric field gradients (8 atoms, 4,704 k-points): 9 s on 16 vCPUs (AMD EPYC).", "r²SCAN single point with electric field gradients (8 atoms, 2,420 k-points): 11 s on 4 vCPUs (AMD EPYC).", "r²SCAN single point (8 atoms, 1,156 k-points): 12 s on 4 vCPUs (AMD EPYC).", "Together these used 3.9 vCPU-minutes."]}}